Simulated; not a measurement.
{"formula": "HgBeS2", "space_group": "Pmn2_1", "property": "infrared spectrum", "method": {"name": "r²SCAN, from the harmonic vibrations at Γ and the Born charges", "program": "dft", "known_error": "In our tests of r²SCAN on 200 measured infrared and Raman lines of 41 crystals, half of the frequencies were within 1.6% and nine in ten within 7%, soft ones worst, but no intensity was compared with a measurement."}, "notes": ["By symmetry, the optical modes are 4A2, seen in Raman spectra alone; and 7A1 + 3B1 + 7B2, seen in both Raman and infrared spectra.", "Only a few kinds of bond are examined in naming a mode's motion, so it may also stretch others.", "The lines are at their harmonic, transverse frequencies. Stability away from Γ wasn't calculated. Intensities are areas, averaged over directions and for a mole of the formula as it's written. A relative one has the largest as 100, and is null where symmetry forbids the line. Brackets give the direction of the field that is absorbed. Only the main shares of the kinetic energy are given.", "The values leave out spin–orbit coupling.", "The remaining notes are on the crystal's structure and ground state.", "The gap in r²SCAN is typically 20 to 30% too narrow, by our tests."], "values": {"infrared_active_lines": 17, "strongest_line_cm-1": 529, "its_intensity_km_per_mol": 662, "total_intensity_km_per_mol": 2159, "highest_polar_longitudinal_frequency_cm-1": 590, "lines": [{"frequency_cm-1": 26, "symmetry": "A2", "relative_intensity": null, "raman_active": true, "kinetic_energy": "Hg 95%"}, {"frequency_cm-1": 44, "symmetry": "A1 (∥ c)", "relative_intensity": 0, "raman_active": true, "kinetic_energy": "Hg 88%"}, {"frequency_cm-1": 69, "symmetry": "B2 (∥ b)", "relative_intensity": 0, "raman_active": true, "kinetic_energy": "Hg 92%"}, {"frequency_cm-1": 72, "symmetry": "B1 (∥ a)", "relative_intensity": 6, "raman_active": true, "kinetic_energy": "S 63%, Hg 22%, Be 15%"}, {"frequency_cm-1": 131, "symmetry": "A1 (∥ c)", "relative_intensity": 10, "raman_active": true, "kinetic_energy": "S 58%, Hg 29%"}, {"frequency_cm-1": 153, "symmetry": "B2 (∥ b)", "relative_intensity": 16, "raman_active": true, "kinetic_energy": "S 64%, Hg 27%"}, {"frequency_cm-1": 182, "symmetry": "A2", "relative_intensity": null, "raman_active": true, "kinetic_energy": "S 82%, Be 16%"}, {"frequency_cm-1": 203, "symmetry": "B1 (∥ a)", "relative_intensity": 16, "raman_active": true, "kinetic_energy": "S 94%"}, {"frequency_cm-1": 233, "symmetry": "A2", "relative_intensity": null, "raman_active": true, "kinetic_energy": "S 91%"}, {"frequency_cm-1": 264, "symmetry": "A1 (∥ c)", "relative_intensity": 2, "raman_active": true, "kinetic_energy": "S 89%"}, {"frequency_cm-1": 276, "symmetry": "A1 (∥ c)", "relative_intensity": 0, "raman_active": true, "kinetic_energy": "S 88%"}, {"frequency_cm-1": 278, "symmetry": "B2 (∥ b)", "relative_intensity": 4, "raman_active": true, "kinetic_energy": "S 95%"}, {"frequency_cm-1": 294, "symmetry": "A1 (∥ c)", "relative_intensity": 13, "raman_active": true, "kinetic_energy": "S 94%"}, {"frequency_cm-1": 313, "symmetry": "B2 (∥ b)", "relative_intensity": 0, "raman_active": true, "kinetic_energy": "S 96%"}, {"frequency_cm-1": 334, "symmetry": "B2 (∥ b)", "relative_intensity": 3, "raman_active": true, "kinetic_energy": "S 97%"}, {"frequency_cm-1": 371, "symmetry": "A2", "relative_intensity": null, "raman_active": true, "kinetic_energy": "Be 78%, S 22%", "motion": "stretches Be–S"}, {"frequency_cm-1": 430, "symmetry": "B1 (∥ a)", "relative_intensity": 74, "raman_active": true, "kinetic_energy": "Be 80%, S 20%", "motion": "stretches Be–S"}, {"frequency_cm-1": 482, "symmetry": "A1 (∥ c)", "relative_intensity": 39, "raman_active": true, "kinetic_energy": "Be 78%, S 22%", "motion": "stretches Be–S"}, {"frequency_cm-1": 529, "symmetry": "B2 (∥ b)", "relative_intensity": 100, "raman_active": true, "kinetic_energy": "Be 87%", "motion": "stretches Be–S"}, {"frequency_cm-1": 552, "symmetry": "B2 (∥ b)", "relative_intensity": 0, "raman_active": true, "kinetic_energy": "Be 94%", "motion": "stretches Be–S"}, {"frequency_cm-1": 557, "symmetry": "A1 (∥ c)", "relative_intensity": 41, "raman_active": true, "kinetic_energy": "Be 84%, S 16%", "motion": "stretches Be–S"}]}, "structure": {"cell": {"a": 3.707, "b": 7.731, "c": 5.376}, "sites": [["Hg", "2a", 0, 0.1528, 0], ["Be", "2a", 0, 0.6089, 0.0094], ["S", "2a", 0, 0.4153, 0.7267], ["S", "2a", 0, 0.8467, 0.8293]], "relaxed_in": "r²SCAN", "starting_structure": "a calculated one from the Alexandria database"}, "ground_state": {"method": "r²SCAN", "program": "dft", "energy_above_hull_meV_per_atom": 84, "magnetic_order": "none"}, "notes_on_the_results": {"notes": ["The Born charges, as means over directions and each element's atoms, are 2.46 for Hg, 1.89 for Be and −2.17 for S."]}, "run_times": {"this_property": ["r²SCAN DFPT Γ-point phonons, permittivity and Born charges with their ground state (8 atoms, 140 k-points, further k-points of its own for the field's response): 49 s on 16 vCPUs (Intel Xeon)."]}}